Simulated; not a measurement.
{"formula": "Y(SeO3)F", "space_group": "P2_1/m", "property": "infrared spectrum", "method": {"name": "r²SCAN, from the harmonic vibrations at Γ and the Born charges", "program": "dft", "known_error": "In our tests of r²SCAN on 200 measured infrared and Raman lines of 41 crystals, half of the frequencies were within 1.6% and nine in ten within 7%, soft ones worst, but no intensity was compared with a measurement."}, "notes": ["By symmetry, the optical modes are 11Ag + 7Bg, seen in Raman spectra alone; and 6Au + 9Bu, seen in infrared spectra alone.", "The lines are at their harmonic, transverse frequencies. Stability away from Γ wasn't calculated. Only some are described one by one, mostly the strongest. Intensities are areas, averaged over directions and for a mole of the formula as it's written. A relative one has the largest as 100, and is null where symmetry forbids the line. Brackets give the direction of the field that is absorbed. Only the main shares of the kinetic energy are given. A line with no motion named may still stretch bonds.", "The remaining notes are on the crystal's structure and ground state.", "A real form can lie above another if it is made at high pressure or temperature. DFT can also misrank two forms, as r²SCAN puts rutile above anatase, and hcp Co above bcc.", "The gap in r²SCAN is typically 20 to 30% too narrow, by our tests."], "caution": "The crystal's structure or ground state is in some doubt; see the notes after the results.", "values": {"infrared_active_lines": 15, "strongest_line_cm-1": 660, "its_intensity_km_per_mol": 936, "total_intensity_km_per_mol": 3424, "highest_polar_longitudinal_frequency_cm-1": 905, "lines": [{"frequency_cm-1": 49, "symmetry": "Ag", "relative_intensity": null, "raman_active": true, "kinetic_energy": "Se 52%, O 26%, Y 19%", "motion": "shifts SeO₃ groups"}, {"frequency_cm-1": 191, "symmetry": "Au (∥ b)", "relative_intensity": 19, "raman_active": false, "kinetic_energy": "Y 44%, O 39%"}, {"frequency_cm-1": 254, "symmetry": "Bu (⊥ b)", "relative_intensity": 48, "raman_active": false, "kinetic_energy": "Y 53%, O 33%", "motion": "stretches Y–O"}, {"frequency_cm-1": 321, "symmetry": "Au (∥ b)", "relative_intensity": 11, "raman_active": false, "kinetic_energy": "O 94%", "motion": "stretches Y–O"}, {"frequency_cm-1": 405, "symmetry": "Bu (⊥ b)", "relative_intensity": 50, "raman_active": false, "kinetic_energy": "F 77%", "motion": "stretches Y–F"}, {"frequency_cm-1": 493, "symmetry": "Bu (⊥ b)", "relative_intensity": 34, "raman_active": false, "kinetic_energy": "O 79%, Se 21%", "motion": "bends SeO₃ groups"}, {"frequency_cm-1": 660, "symmetry": "Au (∥ b)", "relative_intensity": 100, "raman_active": false, "kinetic_energy": "O 83%, Se 17%", "motion": "stretches Se–O antisymmetrically"}, {"frequency_cm-1": 792, "symmetry": "Bu (⊥ b)", "relative_intensity": 62, "raman_active": false, "kinetic_energy": "O 87%", "motion": "stretches Se–O antisymmetrically"}, {"frequency_cm-1": 857, "symmetry": "Bu (⊥ b)", "relative_intensity": 23, "raman_active": false, "kinetic_energy": "O 90%", "motion": "stretches Se–O"}, {"frequency_cm-1": 866, "symmetry": "Ag", "relative_intensity": null, "raman_active": true, "kinetic_energy": "O 92%", "motion": "stretches Se–O symmetrically"}], "all_absorbing_lines_cm-1": [100, 105, 130, 131, 191, 196, 254, 291, 321, 405, 440, 493, 660, 792, 857], "their_relative_intensities": [4, 1, 4, 2, 19, 3, 48, 3, 11, 50, 2, 34, 100, 62, 23]}, "structure": {"cell": {"a": 4.387, "b": 7.012, "c": 6.562, "beta": 95.68}, "sites": [["Y", "2e", 0.0401, 0.25, 0.1326], ["Se", "2e", 0.8175, 0.25, 0.6482], ["O", "2e", 0.0781, 0.25, 0.4797], ["O", "4f", 0.0566, 0.5741, 0.1808], ["F", "2e", 0.5396, 0.25, 0.1411]], "relaxed_in": "r²SCAN", "starting_structure": "a calculated one from the Materials Project"}, "ground_state": {"method": "r²SCAN", "program": "dft", "energy_above_hull_meV_per_atom": 11, "magnetic_order": "none"}, "notes_on_the_results": {"notes": ["The Born charges, as means over directions and each element's atoms, are 4.02 for Y, 2.55 for Se, −1.74 for O and −1.35 for F.", "The remaining notes are on the crystal's structure and ground state.", "Another structure of this formula, one from the Materials Project in space group P2_1/c, lies 7 meV per atom below the crystal."]}, "run_times": {"this_property": ["r²SCAN DFPT Γ-point phonons, permittivity and Born charges with their ground state (12 atoms, 48 k-points): 3.0 min on 16 vCPUs (Intel Xeon)."]}}